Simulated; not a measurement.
{"material": "amorphous SiO₂/largely crystalline HfO₂ with an oxide layer of 75% Ti and 25% Nb", "family": "dipole layers between amorphous silica and largely crystalline hafnia", "design": {"dopant": "Ti", "codopant": "Nb", "share": 25}, "added_cations_1e14_per_cm2": {"Nb": 1.81, "Ti": 5.44}, "method": "Learned potentials made this structure. NEP89 quenched the two films, and PET-MAD relaxed them, and then, with every mass set to 25 u, melted the middle of the stack at 5000 K, held it at 3200 K for 4.5 ps, cooled it to 1400 K in 9 ps and then to 100 K, and relaxed it. r²SCAN at 500 eV (PAW, Γ point, dipole correction) then relaxed it for up to 12 steps, towards 0.12 eV/Å. Atoms tagged 0 stayed where the potentials put them, and those tagged 2 moved as one body. The undoped stacks' and crystalline oxides' values were calculated beforehand in the DFT code, with the same PAW files. A threshold shift is the vacuum step of a blank, which is the same stack with a layer of HfO₂, less this stack's.", "check_against_measurements": "This method missed its check: for six elements, differences between mean shifts were 0.32 V off, where 0.25 was allowed and predicting no change gives 0.44. That supports a large change's direction, and not its size. The other quantities are unchecked. No measured shift was compared for Nb. Measured with Ti alone, in other stacks: about +0.25 V for 1 nm of its oxide (Maeng et al., Applied Physics Letters 96, 082905, 2010).", "limits": "There is no silicon channel, gate metal or fixed charge, and the layer was put at the interface by hand. The potentials have no explicit long-range electrostatics. PET-MAD's energies favour large dipoles more than r²SCAN's do, so it probably exaggerates differences between layers. The slab's free faces can set its gap. The melt's height is fixed by an assumed volume for each oxide, which the added thickness mostly repeats.", "note": "This is one small glass. Its step scatters from glass to glass by 0.6 to 1.2 V, depending on the layer, so only the mean of many is a prediction. A state's shares are as the DFT code divides it among the atoms, and another division would give other shares.", "zero_of_the_shifts": "The blank only adds HfO₂ to HfO₂, which should shift nothing, yet its vacuum step lies 0.26 ± 0.05 V from that of the stack with no layer, for an unknown cause. So the zero of these shifts is unsure by about that much, and those from the blank were mostly more negative than the measured ones. This layer's mean shift is negative from the blank and positive from the stack with no layer, so the calculation doesn't show which way it moves a threshold.", "threshold_shift_of_all_cells_V": {"mean": -0.107, "standard_error": 0.066, "cells": 125, "mean_from_the_stack_with_no_layer": 0.155}, "r2SCAN": {"vacuum_step_hafnia_less_silica_eV": -1.764, "slab_gap_eV": 3.042, "highest_filled_state_shares": {"O": 0.93, "Si": 0.02, "Hf": 0.0, "Ti": 0.05, "Nb": 0.0}, "lowest_empty_state_shares": {"O": 0.2, "Si": 0.0, "Hf": 0.02, "Ti": 0.75, "Nb": 0.03}, "threshold_shift_V": 0.593, "largest_force_left_eV_per_angstrom": 0.087, "dopants": {"Nb": {"effective_coordination_number": 4.41, "oxygen_bond_angstrom": 1.884, "share_of_its_oxygens_on_Si": 0.11, "share_of_its_oxygens_on_Hf": 0.89}, "Ti": {"effective_coordination_number": 4.04, "oxygen_bond_angstrom": 1.853, "share_of_its_oxygens_on_Si": 0.25, "share_of_its_oxygens_on_Hf": 0.55}}, "Si_O_Si_bridges": 44, "oxygens_on_one_Si": 8, "O_O_bonds": 0}, "structure_from_the_learned_potentials": {"cell_angstrom": [10.5, 10.5, 29.0], "elements": "O O O O O Si Si O O O O O O O Si O O Si O O O Si Si Si Si O O Si O O O Si O Si O O O O O O O Si O O O Si O Si O O Si Si O O Si O Si O O Si Si O O O Si O Si O O Si O Si Hf Hf Hf Hf Hf O O O O Hf O O Hf O Hf Hf Hf O O O O Hf O Hf O O O O O O O O O O O O O O O Hf Hf O Hf O Hf O O O Hf O Hf O O O O Hf O Hf O Hf Hf Hf O O O O O O O O O Hf Ti Ti O Ti Ti O O O O O O O O Ti O O Ti O O O Nb O O Nb O", "tags": "1110111100111110000111101000101100000110110110000100000100101100011000012121212121222121221112221112222122112112122122121111221111112122122122111111111111111111111111111", "positions_angstrom": [[3.561, 5.967, 13.939], [2.64, 9.639, 10.527], [2.183, 4.549, 9.926], [6.349, 4.383, 5.694], [7.049, 8.913, 9.324], [3.823, 6.049, 12.33], [2.928, 3.483, 10.875], [7.589, 2.166, 11.924], [3.03, 7.819, 6.046], [0.044, 4.913, 8.424], [0.697, 9.086, 12.089], [8.6, 9.862, 11.575], [4.182, 7.903, 17.812], [9.808, 3.606, 12.147], [2.317, 8.782, 11.851], [4.617, 9.996, 6.214], [5.6, 1.878, 5.7], [1.66, 4.864, 8.48], [2.139, 3.711, 7.448], [3.536, 4.478, 11.979], [7.661, 7.343, 11.357], [8.411, 3.389, 11.274], [2.603, 9.799, 8.928], [7.954, 4.515, 5.958], [6.686, 6.128, 10.86], [3.749, 8.804, 8.395], [10.024, 2.492, 7.38], [2.183, 3.877, 5.827], [7.456, 4.737, 11.202], [4.959, 3.397, 7.773], [3.152, 9.433, 13.07], [0.541, 2.654, 12.634], [3.728, 3.622, 5.397], [8.817, 10.15, 6.094], [9.662, 0.844, 5.362], [1.021, 2.878, 5.232], [1.15, 9.013, 8.393], [5.226, 1.122, 14.166], [6.431, 6.413, 9.264], [2.187, 6.271, 7.885], [1.795, 2.567, 11.573], [7.14, 8.301, 14.199], [5.723, 0.973, 8.173], [9.51, 8.334, 9.723], [2.783, 7.205, 11.751], [6.803, 7.678, 8.245], [1.872, 5.429, 5.419], [10.202, 9.527, 8.876], [5.679, 7.827, 7.076], [7.402, 9.081, 15.65], [5.149, 3.364, 6.145], [10.038, 2.383, 5.752], [9.385, 9.998, 7.595], [8.171, 4.303, 7.573], [5.798, 0.552, 6.59], [4.059, 2.648, 10.065], [9.48, 3.697, 8.321], [8.848, 3.365, 5.212], [1.16, 3.217, 14.062], [4.233, 8.568, 6.881], [8.133, 8.638, 10.537], [8.984, 3.138, 9.753], [7.244, 10.468, 6.211], [8.555, 5.945, 5.441], [9.135, 7.288, 6.161], [3.109, 0.845, 8.495], [4.432, 1.949, 8.636], [8.223, 7.359, 7.52], [0.26, 7.228, 6.338], [1.817, 6.752, 6.374], [8.934, 8.699, 5.359], [10.224, 10.337, 11.603], [1.012, 1.359, 23.352], [4.755, 1.236, 19.175], [3.606, 3.109, 22.267], [10.255, 8.714, 19.626], [8.855, 6.609, 22.244], [6.524, 8.535, 17.987], [2.49, 4.858, 21.972], [3.618, 7.022, 20.081], [7.735, 4.86, 21.959], [5.154, 8.394, 19.631], [4.977, 3.113, 23.741], [7.419, 10.103, 23.777], [6.271, 1.357, 23.363], [3.319, 2.555, 19.879], [3.607, 6.611, 22.264], [8.764, 3.159, 16.753], [8.853, 10.109, 22.243], [2.164, 3.106, 23.788], [8.803, 3.063, 20.198], [1.452, 5.443, 19.173], [4.064, 4.712, 18.465], [6.272, 4.859, 23.361], [10.221, 3.108, 23.719], [1.016, 4.856, 23.354], [1.24, 7.999, 18.37], [2.445, 3.414, 16.279], [7.529, 1.476, 15.694], [5.016, 1.365, 21.782], [5.017, 8.359, 21.78], [7.42, 6.609, 23.775], [2.162, 6.609, 23.781], [6.626, 3.589, 16.998], [7.736, 8.358, 21.956], [10.264, 1.362, 21.762], [6.369, 6.59, 19.621], [0.852, 3.152, 19.87], [10.264, 8.363, 21.764], [10.113, 1.565, 15.98], [9.315, 6.763, 19.864], [6.273, 8.356, 23.359], [6.008, 4.666, 18.793], [7.42, 3.11, 23.777], [1.016, 8.36, 23.352], [5.496, 3.81, 14.831], [3.605, 10.112, 22.263], [4.976, 10.112, 23.735], [6.258, 10.468, 19.6], [2.161, 10.109, 23.785], [2.272, 3.736, 18.337], [1.802, 1.586, 17.947], [7.782, 1.315, 19.752], [3.78, 10.125, 20.03], [10.222, 6.61, 23.718], [4.976, 6.61, 23.74], [8.202, 4.906, 18.423], [7.957, 7.028, 18.26], [2.444, 0.624, 15.228], [2.165, 5.001, 14.927], [4.887, 1.442, 17.173], [9.971, 4.631, 19.509], [8.853, 3.11, 22.244], [1.549, 1.347, 20.028], [2.488, 1.361, 21.969], [10.264, 4.857, 21.766], [6.5, 9.327, 13.185], [2.491, 8.362, 21.971], [5.014, 4.864, 21.781], [9.062, 8.932, 17.992], [10.22, 10.115, 23.717], [7.735, 1.358, 21.966], [8.892, 10.176, 20.228], [8.796, 10.39, 16.488], [5.83, 2.142, 15.762], [5.602, 7.963, 16.514], [1.082, 10.015, 20.051], [6.626, 5.018, 15.48], [3.893, 10.323, 14.431], [10.24, 9.257, 15.533], [10.46, 1.095, 12.601], [10.461, 3.876, 17.591], [8.585, 1.361, 17.972], [5.318, 6.301, 11.743], [6.262, 6.114, 17.085], [9.088, 6.718, 16.553], [4.585, 9.124, 15.556], [6.502, 0.675, 12.489], [2.44, 5.954, 16.683], [10.47, 0.196, 10.018], [1.452, 1.823, 16.077], [0.727, 6.318, 14.524], [6.276, 7.002, 14.781], [5.436, 0.505, 11.298], [2.599, 6.813, 18.388], [8.602, 7.656, 13.794], [6.169, 2.708, 19.514], [9.906, 7.479, 15.119], [8.286, 4.41, 15.232]]}, "structure_after_r2SCAN": {"cell_angstrom": [10.5, 10.5, 29.0], "elements": "O O O O O Si Si O O O O O O O Si O O Si O O O Si Si Si Si O O Si O O O Si O Si O O O O O O O Si O O O Si O Si O O Si Si O O Si O Si O O Si Si O O O Si O Si O O Si O Si Hf Hf Hf Hf Hf O O O O Hf O O Hf O Hf Hf Hf O O O O Hf O Hf O O O O O O O O O O O O O O O Hf Hf O Hf O Hf O O O Hf O Hf O O O O Hf O Hf O Hf Hf Hf O O O O O O O O O Hf Ti Ti O Ti Ti O O O O O O O O Ti O O Ti O O O Nb O O Nb O", "tags": "1110111100111110000111101000101100000110110110000100000100101100011000012121212121222121221112221112222122112112122122121111221111112122122122111111111111111111111111111", "positions_angstrom": [[3.746, 6.114, 13.886], [2.634, 9.681, 10.505], [2.203, 4.582, 9.927], [6.349, 4.383, 5.694], [7.04, 8.913, 9.315], [3.843, 6.09, 12.269], [2.917, 3.505, 10.881], [7.63, 2.182, 11.892], [3.03, 7.819, 6.046], [0.044, 4.913, 8.424], [0.702, 9.077, 12.069], [8.615, 9.864, 11.534], [4.381, 7.972, 17.556], [9.827, 3.622, 12.13], [2.322, 8.791, 11.802], [4.617, 9.996, 6.214], [5.6, 1.878, 5.7], [1.66, 4.864, 8.48], [2.139, 3.711, 7.448], [3.401, 4.506, 12.073], [7.634, 7.329, 11.304], [8.447, 3.4, 11.245], [2.605, 9.815, 8.906], [7.954, 4.515, 5.958], [6.702, 6.096, 10.784], [3.749, 8.804, 8.395], [10.024, 2.492, 7.38], [2.183, 3.877, 5.827], [7.496, 4.736, 11.15], [4.959, 3.397, 7.773], [3.178, 9.431, 13.004], [0.544, 2.645, 12.589], [3.728, 3.622, 5.397], [8.817, 10.15, 6.094], [9.662, 0.844, 5.362], [1.021, 2.878, 5.232], [1.15, 9.013, 8.393], [5.304, 1.18, 13.932], [6.441, 6.381, 9.202], [2.187, 6.271, 7.885], [1.786, 2.552, 11.522], [7.262, 8.359, 13.943], [5.723, 0.973, 8.173], [9.514, 8.326, 9.715], [2.789, 7.219, 11.681], [6.803, 7.678, 8.245], [1.872, 5.429, 5.419], [10.202, 9.527, 8.876], [5.679, 7.827, 7.076], [7.545, 9.17, 15.365], [5.149, 3.364, 6.145], [10.038, 2.383, 5.752], [9.385, 9.998, 7.595], [8.171, 4.303, 7.573], [5.798, 0.552, 6.59], [4.071, 2.699, 10.074], [9.48, 3.697, 8.321], [8.848, 3.365, 5.212], [1.191, 3.206, 14.001], [4.233, 8.568, 6.881], [8.132, 8.632, 10.513], [9.018, 3.109, 9.744], [7.244, 10.468, 6.211], [8.555, 5.945, 5.441], [9.135, 7.288, 6.161], [3.116, 0.869, 8.496], [4.445, 1.959, 8.653], [8.223, 7.359, 7.52], [0.26, 7.228, 6.338], [1.817, 6.752, 6.374], [8.934, 8.699, 5.359], [10.236, 10.333, 11.575], [1.257, 1.487, 23.07], [4.966, 1.342, 18.907], [3.852, 3.238, 21.985], [10.474, 8.838, 19.34], [9.1, 6.737, 21.961], [6.722, 8.635, 17.71], [2.735, 4.986, 21.689], [3.829, 7.132, 19.824], [7.98, 4.988, 21.677], [5.367, 8.504, 19.355], [5.222, 3.242, 23.458], [7.664, 10.232, 23.495], [6.516, 1.486, 23.081], [3.524, 2.659, 19.582], [3.852, 6.739, 21.982], [8.929, 3.259, 16.488], [9.098, 10.237, 21.96], [2.409, 3.235, 23.506], [9.013, 3.178, 19.911], [1.639, 5.552, 18.931], [4.25, 4.863, 18.213], [6.517, 4.987, 23.078], [10.467, 3.237, 23.436], [1.261, 4.985, 23.071], [1.445, 8.101, 18.096], [2.685, 3.486, 16.029], [7.663, 1.554, 15.373], [5.262, 1.494, 21.499], [5.262, 8.488, 21.498], [7.666, 6.737, 23.492], [2.407, 6.738, 23.498], [6.786, 3.676, 16.73], [7.981, 8.487, 21.674], [10.509, 1.491, 21.48], [6.588, 6.702, 19.355], [1.052, 3.285, 19.615], [10.51, 8.491, 21.482], [10.232, 1.65, 15.749], [9.527, 6.884, 19.582], [6.518, 8.485, 23.076], [6.2, 4.783, 18.531], [7.665, 3.238, 23.494], [1.261, 8.488, 23.069], [5.668, 3.876, 14.544], [3.85, 10.24, 21.981], [5.221, 10.24, 23.453], [6.47, 10.573, 19.327], [2.406, 10.238, 23.502], [2.471, 3.849, 18.069], [1.926, 1.728, 17.696], [7.981, 1.433, 19.484], [4.0, 10.232, 19.762], [10.468, 6.738, 23.436], [5.221, 6.739, 23.458], [8.396, 5.007, 18.134], [8.172, 7.135, 17.978], [2.564, 0.711, 15.067], [2.31, 5.061, 14.72], [5.067, 1.512, 16.912], [10.177, 4.745, 19.221], [9.098, 3.238, 21.962], [1.737, 1.475, 19.764], [2.734, 1.49, 21.686], [10.509, 4.986, 21.484], [6.505, 9.336, 12.959], [2.736, 8.491, 21.688], [5.26, 4.992, 21.498], [9.248, 9.049, 17.723], [10.465, 10.243, 23.435], [7.98, 1.487, 21.683], [9.133, 10.325, 19.942], [8.941, 10.477, 16.209], [5.988, 2.23, 15.494], [5.78, 8.035, 16.258], [1.304, 10.129, 19.779], [6.776, 5.095, 15.221], [3.987, 10.394, 14.271], [10.394, 9.355, 15.264], [10.462, 1.092, 12.57], [10.654, 3.98, 17.298], [8.678, 1.469, 17.671], [5.302, 6.216, 11.6], [6.446, 6.198, 16.832], [9.281, 6.836, 16.26], [4.736, 9.22, 15.367], [6.526, 0.696, 12.327], [2.551, 6.002, 16.468], [10.475, 0.205, 9.999], [1.568, 1.962, 15.824], [0.887, 6.37, 14.251], [6.422, 7.064, 14.538], [5.489, 0.56, 11.094], [2.799, 6.906, 18.143], [8.734, 7.747, 13.536], [6.359, 2.821, 19.235], [10.085, 7.58, 14.812], [8.441, 4.5, 14.972]]}, "run_times": ["melt and quench of 2 cells with the learned potential PET-MAD, 64 runs (169 atoms): 2,472 to 5,498 s each on 4 vCPUs (AMD EPYC, Intel Xeon).", "r²SCAN relaxation, 127 runs (169 atoms): 113 to 826 s each on 16 vCPUs (AMD EPYC, Intel Xeon).", "HSE06 single point, 4 runs (169 atoms): 507 to 950 s each on 16 vCPUs (AMD EPYC, Intel Xeon)."]}